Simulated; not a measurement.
{"formula": "GeSi", "space_group": "C2/m", "property": "refractive index and optical absorption", "method": {"name": "r²SCAN by independent particles, moved to HSE06's gap, without excitons, local fields, phonons or spin–orbit coupling", "program": "dft", "known_error": "In our tests on 54 crystals with direct gaps over 1.2 eV, it missed the refractive index measured below the gap by 3% on average, while Abbe numbers were about a quarter too high, and absorption near the edge was often only half the measured."}, "notes": ["The onsets share the error of HSE06's gap. In our tests on 150 semiconductors to which it gave 1 to 4 eV, HSE06 missed the measured gap by 0.3 eV on average, and was up to about 1 eV too narrow in ionic ones.", "The remaining notes are on the crystal's structure and ground state.", "The gap in r²SCAN is typically 20 to 30% too narrow, by our tests."], "caution": "Some of these results are doubtful; see the notes after them.", "structure": {"cell": {"a": 17.683, "b": 3.921, "c": 7.574, "beta": 90.63}, "sites": [["Ge", "4i", 0.0582, 0, 0.4116], ["Ge", "4i", 0.2753, 0, 0.7477], ["Ge", "4i", 0.3703, 0, 0.9853], ["Si", "4i", 0.0568, 0, 0.0824], ["Si", "4i", 0.3022, 0, 0.2536], ["Si", "4i", 0.368, 0, 0.521]], "relaxed_in": "r²SCAN", "starting_structure": "a calculated one from the Open Quantum Materials Database"}, "values": {"refractive_index_at_long_wavelengths": 3.54, "electronic_permittivity": 12.6, "refractive_index_at_589_nm": 4.34, "refractive_index_at_589_nm_by_polarisation": {"along b": 4.04, "along a": 4.34, "along c": 4.61}, "birefringence_at_long_wavelengths": 0.12, "birefringence_at_589_nm": 0.563, "abbe_number": null, "onset_of_direct_absorption_at_1_per_μm_eV": 1.88, "onset_above_band_gap_eV": 0.43, "onset_of_direct_absorption_at_10_per_μm_eV": 2.33, "direct_absorption_at_589_nm_per_μm": 3.6, "efficiency_of_an_ideal_solar_cell_0.5_μm_thick_by_direct_absorption_percent": 20.3}, "ground_state": {"method": "r²SCAN", "program": "dft", "energy_above_hull_meV_per_atom": 54, "magnetic_order": "none"}, "notes_on_the_results": {"notes": ["Every transition is moved up by 0.32 eV, which makes the least direct gap 1.59 eV, as in HSE06. The band gap in HSE06 is 1.45 eV, and without phonons nothing is absorbed between the two.", "The transition across r²SCAN's least direct gap, at Γ, is weak: its Kane energy 2|p|²/m is 0.24 eV, as a mean over polarisations. The first transition at that point whose mean Kane energy is 1 eV or more lies 0.60 eV higher.", "Some polarisation reaches 1 per μm at 1.77 eV, and at 2.03 eV all of them do, a spread of 0.26 eV. The first polarisation lies along b and the last at 44° from c, 90° apart.", "Up to 9 eV, the mean ε₂, smoothed by 0.1 eV, has a peak of 27 at 4.2 eV.", "Light of 589 nm lies above the direct gap, so the index there is the real part of a complex one, which we haven't tested and which can change fast with the wavelength. The mean index rises by 0.5512 from 656 to 486 nm, for an Abbe number of 6.1, which doesn't count, since the crystal absorbs at or near those wavelengths.", "Sunlight (AM1.5G) offers 30.8 mA/cm² above the band gap of 1.45 eV, of which a film 500 nm thick on a mirror, with no reflection at its front, absorbs 19.3 by direct transitions. With only the radiative loss of a perfect absorber with that gap, a film's efficiency would be 20.3%.", "The remaining notes are on the crystal's structure and ground state.", "Another structure of this formula, one from the Materials Project in space group P2_1, lies 46 meV per atom below the crystal."]}, "run_times": {"this_property": ["HSE06 single point with band energies (12 atoms, 80 k-points, bands at 6 k-points): 24 s on 16 vCPUs (AMD EPYC).", "r²SCAN single point with independent-particle optics (12 atoms, 80 k-points, 40-point k-mesh for the optics, 104 bands, k·p interpolation between the k-points): 43 s on 4 vCPUs (AMD EPYC).", "r²SCAN single point with independent-particle optics (12 atoms, 80 k-points, 1 k-point for the optics, 18 empty bands): 18 s on 4 vCPUs (AMD EPYC).", "Together these used 10 vCPU-minutes."]}}